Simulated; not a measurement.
{"formula": "SmCr2Si2", "space_group": "I4/mmm", "property": "relaxed structure and formation energy", "method": {"name": "r²SCAN", "program": "our DFT code", "known_error": "On magnetic metals in our tests, it missed measured formation enthalpies by 0.08 eV per atom and volumes by 2% on average. Its competing phases and elements may have used one too. Put on one zero, their energies agreed within 0.13 meV per atom in nine of ten, but about one magnetic run in fifty ended in another state."}, "notes": ["A learned potential took the relaxation's first steps, and DFT finished it. No distortion of lower symmetry was looked for, except any that an order of spins or orbitals brings, so the crystal may be unstable against one.", "The hull is built from a list of measured and predicted phases of these elements, in the same method. Most of those were relaxed by a learned potential and then loosely by DFT, which in a few left the potential's cell as it was.", "The states at the Fermi level are averaged over about 0.1 eV.", "Our list of phases has no other structure of this formula, so none was compared.", "Sm is calculated as trivalent, with its 4f electrons held in the core, so their moment and levels are left out. Its PAW file is pslibrary's, regenerated with an added f projector that was set by agreement with VASP.", "Holding 4f in the core leaves false steps in formation energy from one lanthanide to the next. The energy above the hull mostly cancels these steps. r²SCAN puts the magnetic metals Cr, Fe and Co too low in energy beside many of their compounds, so one that has been made can seem unstable, most of all where that element is among its competing phases. In our tests, the formation energies of CoSb, Co₂P, Zr₂Co, HfCo₂, FeGe, FeSi and Cr₃Si lay about 0.1 to 0.2 eV per atom above measured ones, but those of Pt's alloys with Cr or Fe (CrPt₃, FePt, FePt₃ and Fe₃Pt) lay about as far below. A frozen 4f shell overstates the lanthanides' contraction. In our r²SCAN tests against measured cells, insulators' volumes were typically 2% too large with Pr or Nd and 1 to 2% too small with Dy to Tm, against 0.5% too large with Y, La or Lu.", "r²SCAN can give a metal moments that are too large, or that the real one lacks, and can choose the wrong order.", "r²SCAN's large moments on Cr made several metals' volumes over 5% too large in our tests."], "structure": {"cell": {"a": 4.039, "c": 10.737}, "sites": [["Sm", "2a", 0, 0, 0], ["Cr", "4d", 0, 0.5, 0.25], ["Si", "4e", 0, 0, 0.3875]], "relaxed_in": "r²SCAN", "before_relaxation": {"source": "a calculated one from the Materials Project", "space_group": "I4/mmm", "cell": {"a": 3.899, "c": 10.761}, "sites": [["Sm", "2a", 0, 0, 0], ["Cr", "4d", 0, 0.5, 0.25], ["Si", "4e", 0, 0, 0.3817]]}}, "values": {"formation_energy_eV_per_atom": -0.567, "energy_above_hull_meV_per_atom": 0, "band_gap_eV": 0.0, "states_at_fermi_level_per_eV_per_atom": 0.42, "unenhanced_sommerfeld_coefficient_mJ_per_K2_per_mol_of_atoms": 0.98, "density_g_per_cm3": 5.89, "volume_Å3_per_atom": 17.51, "magnetic_order_without_4f_moments": "antiferromagnetic", "kind_of_order_is_decided_in_this_method": true, "net_moment_without_4f_moments_μB_per_formula_unit": 0.0, "dimensions_of_bonding": 3, "is_polar": false, "nearest_neighbours_Å": {"Si–Si": 2.41, "Cr–Si": 2.5, "Sm–Si": 3.1}, "neighbours": {"Sm": "8 Si at 3.10 Å and 8 Cr at 3.36 Å", "Cr": "4 Si at 2.50 Å, 4 Cr at 2.86 Å and 4 Sm at 3.36 Å", "Si": "1 Si at 2.41 Å, 4 Cr at 2.50 Å and 4 Sm at 3.10 Å"}, "lowest_mixture_of_other_formulas": [{"formula": "SmCrSi2", "space_group": "Cmcm", "share_of_atoms": 0.8, "formation_energy_eV_per_atom": -0.602, "structure_is_by_analogy": true}, {"formula": "Cr", "share_of_atoms": 0.2}], "energy_above_that_mixture_meV_per_atom": -85}, "notes_on_the_results": {"notes": ["The formation energy is relative to rhombohedral Sm, antiferromagnetic bcc Cr and diamond Si.", "The relaxed crystal is itself among the listed phases, one from the Materials Project, and the Materials Project or the COD lists a sample in its space group."]}, "run_times": {"relaxation_and_ground_state": ["The learned potential PET-OMat, first guess at the structure, which DFT may not use (5 atoms): 12 s on 4 vCPUs (Intel Xeon).", "Our DFT code, r²SCAN single point, 11 runs: from 7 s (5 atoms, 576 k-points, spin-polarised, light settings) to 31 s (10 atoms, 256 k-points, spin-polarised, light settings) on 4 vCPUs, summing to 3.0 min.", "Our DFT code, r²SCAN single point, 2 runs (10 atoms, 288 k-points, spin-polarised, light settings): 11 to 12 s each on 16 vCPUs (AMD EPYC).", "Our DFT code, r²SCAN relaxation (5 atoms, 512 k-points, spin-polarised, 8 steps): 22 s on 4 vCPUs (AMD EPYC).", "Our DFT code, r²SCAN relaxation, 2 runs (spin-polarised): 13 s (10 atoms, 240 k-points, 5 steps) and 14 s (5 atoms, 512 k-points, 6 steps) on 16 vCPUs (AMD EPYC).", "Our DFT code, r²SCAN single point with band energies (5 atoms, 972 k-points, bands at 210 k-points, spin-polarised): 16 s on 16 vCPUs (AMD EPYC).", "Together these used 32 vCPU-minutes."]}}